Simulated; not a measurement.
{"formula": "RbMnMo2O8", "space_group": "C2/m", "property": "band gap", "method": {"name": "HSE06, without phonons or spin–orbit coupling", "program": "dft", "known_error": "In our tests on 44 magnetic insulators of 3d metals, HSE06 missed the measured gap, mostly an edge of absorption, by 0.7 eV on average, and was usually too wide."}, "notes": ["Whether the gap is direct is judged in the zone of the magnetic cell, which is twice as large as the crystal's primitive cell and folds its bands.", "Excitations within a partly filled d shell can absorb light far below this gap.", "The remaining notes are on the crystal's structure and ground state.", "r²SCAN+U can choose the wrong magnetic order, or give one to a crystal that really has none.", "With a U, an order of the d orbitals can distort a crystal far more than it really does."], "values": {"band_gap_eV": 3.36, "gap_type": "direct", "least_direct_gap_eV": 3.36, "sizes_of_the_largest_moments_within_atomic_spheres_μB": {"Mn": 3.29}}, "structure": {"cell": {"a": 10.051, "b": 5.633, "c": 7.466, "beta": 93.1}, "sites": [["Rb", "2a", 0, 0, 0], ["Mn", "2c", 0, 0, 0.5], ["Mo", "4i", 0.3401, 0, 0.2679], ["O", "4i", 0.1787, 0, 0.3441], ["O", "4i", 0.33, 0, 0.0369], ["O", "8j", 0.0709, 0.2372, 0.6603]], "relaxed_in": "r²SCAN+U (U = 1.7 eV on Mn and 2.7 eV on Mo)", "starting_structure": "a calculated one from the Alexandria database"}, "ground_state": {"method": "r²SCAN+U", "program": "dft", "energy_above_hull_meV_per_atom": 8, "band_gap_eV": 1.92, "magnetic_order": "antiferromagnetic"}, "notes_on_the_results": {"notes": ["The remaining notes are on the crystal's structure and ground state.", "The crystal's relaxation began in space group P-3m1 with 12 atoms in the primitive cell, and didn't keep that symmetry."]}, "run_times": {"this_property": ["HSE06 single point with band energies (24 atoms, 24 k-points, bands at 4 k-points, spin-polarised): 46 s on 16 vCPUs (AMD EPYC)."]}}